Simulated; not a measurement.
{"formula": "Y2RhAs2", "space_group": "P6_3/mmc", "property": "plasma frequency and Fermi velocity", "method": {"name": "r²SCAN", "program": "The DFT code and BoltzTraP2 26.3.1", "known_error": "In our tests on 28 metals, its plasma frequencies missed the measured ones by 13% in the median and were mostly too high, most of all in the magnets Fe and FeSn, at 1.7 and 2.6 times the measured."}, "notes": ["BoltzTraP2 interpolated the bands from 208 irreducible k-points. The sums over the Fermi surface are at 300 K, without spin–orbit coupling. The plasma frequency is Drude's, unscreened. All electrons are taken to have one mean free path λ, which isn't calculated. Correlations that make electrons heavier are left out."], "values": {"plasma_frequency_eV": 3.12, "rms_fermi_velocity_1e5_m_per_s": 3.75, "resistivity_times_mean_free_path_1e-16_ohm_m2": 23.9, "lowest_plasma_frequency_eV": 0.61, "highest_plasma_frequency_eV": 3.8, "resistivity_times_mean_free_path_along_best_axis_1e-16_ohm_m2": 16.2, "resistivity_times_mean_free_path_along_worst_axis_1e-16_ohm_m2": 436}, "structure": {"cell": {"a": 4.158, "c": 14.663}, "sites": [["Y", "4f", "1/3", "2/3", 0.6149], ["Rh", "2b", 0, 0, 0.25], ["As", "2a", 0, 0, 0], ["As", "2c", "1/3", "2/3", 0.25]], "relaxed_in": "r²SCAN", "starting_structure": "a calculated one from the Alexandria database"}, "ground_state": {"method": "r²SCAN", "program": "dft", "energy_above_hull_meV_per_atom": 92, "magnetic_order": "none"}, "notes_on_the_results": {"notes": ["The plasma frequency is 3.80 eV in the ab plane and 0.61 along c, with a root mean square of 3.12. On their own k-mesh, these sums have 0.58 states per eV and atom at the Fermi level.", "The resistivity times λ is 16.2 × 10⁻¹⁶ Ω m² in the ab plane and 436 along c, with a harmonic mean of 23.9."]}, "run_times": {"this_property": ["r²SCAN single point with band energies (10 atoms, 300 k-points, bands at 48 k-points): 15 s on 4 vCPUs (Intel Xeon).", "r²SCAN single point with band energies, 4 runs (10 atoms, 300 k-points): from 13 s (bands at 90 k-points) to 32 s (bands at 320 k-points) on 16 vCPUs (Intel Xeon), summing to 87 s.", "BoltzTraP2, band interpolation and Boltzmann transport, 3 runs (10 atoms): from 5 s (7 bands, 48 irreducible k-points) to 5 s (6 bands, 208 irreducible k-points) on 4 vCPUs (AMD EPYC), summing to 15 s.", "Together these used 25 vCPU-minutes."]}}